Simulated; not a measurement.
{"formula": "Sr3Ir2Ga4", "space_group": "C2/m", "property": "Mössbauer parameters", "of": {"nucleus": "193Ir"}, "method": {"name": "r²SCAN", "program": "dft", "known_error": "These runs use's own PAW data, which differ from the ground state's."}, "notes": ["Spin–orbit coupling is left out, which can move the gradients at and beside Ir. In our tests it moved some heavy elements' by next to nothing, and Bi's in Bi₂Se₃ by over half.", "Where the asymmetry is near 1, the signs and Vzz's axis say little."], "values": {"sites": {"Ir": {"isomer_shift_mm_per_s": 0.48, "quadrupole_splitting_mm_per_s": -1.51, "Vzz_1e21_V_per_m2": -8.65, "asymmetry": 0.92, "Vzz_axis": "towards a neighbouring Ga"}}}, "structure": {"cell": {"a": 11.56, "b": 4.434, "c": 8.69, "beta": 106.69}, "sites": [["Sr", "2a", 0, 0, 0], ["Sr", "4i", 0.3897, 0, 0.3113], ["Ir", "4i", 0.3108, 0, 0.6591], ["Ga", "4i", 0.1282, 0, 0.4112], ["Ga", "4i", 0.2729, 0, 0.9243]], "relaxed_in": "r²SCAN", "starting_structure": "a calculated one from the Alexandria database"}, "ground_state": {"method": "r²SCAN", "program": "dft", "energy_above_hull_meV_per_atom": 55, "magnetic_order": "none"}, "notes_on_the_results": {"notes": ["The parameters are for atoms at rest. Velocities are for the γ ray of 73 keV. The splitting has the sign of eQVzz, for the ground level's tabulated quadrupole moment Q of +751 mb (Stone, IAEA, INDC(NDS)-0833, 2021).", "By Löwdin's projections in the DFT code, Ir's d orbitals hold 8.16 electrons, and dxy + dx²−y² − (dxz + dyz)/2 − dz² is −0.03, with z along the axis of Vzz. These counts move charge from anions to cations, so they compare only between sites with like neighbours, and to about 0.03 electron. A positive imbalance makes Vzz more positive, but uneven p orbitals, which aren't counted, often outweigh it.", "The isomer shift is against Ir metal, from the density at the nucleus by a straight line that is fitted to the measured shifts of 7 sites. So few sites make the known error itself unsure, and five of them are complex ions, which we calculated in salts of our own choice."]}, "run_times": {"this_property": ["r²SCAN single point with electric field gradients (9 atoms, 1,920 k-points): 41 s on 16 vCPUs (Intel Xeon).", "r²SCAN single point with electric field gradients on a coarser k-mesh as a check (9 atoms, 972 k-points): 86 s on 4 vCPUs (Intel Xeon).", "r²SCAN single point (9 atoms, 480 k-points): 19 s on 16 vCPUs (AMD EPYC).", "Together these used 22 vCPU-minutes."]}}